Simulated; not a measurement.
{"formula": "Fr2TlGaF6", "space_group": "Fm-3m", "property": "relaxed structure and formation energy", "method": {"name": "r²SCAN", "program": "our DFT code", "known_error": "On oxides and halides in our tests, it missed measured formation enthalpies by 0.07 eV per atom and volumes by 1% on average."}, "notes": ["A learned potential took the relaxation's first steps, and DFT finished it. No distortion of lower symmetry was looked for, except any that an order of spins or orbitals brings, so the crystal may be unstable against one.", "The values with spin–orbit coupling rest on a further run, with no atom moved. All the others leave it out. In our tests on six compounds, our DFT code and VASP differed by 0.01 eV per atom on average in the coupling's effect on the formation energy.", "The hull is built from a list of measured and predicted phases of these elements, in the same method. Most of those were relaxed by a learned potential and then loosely by DFT, which in a few left the potential's cell as it was.", "Our list of phases has no other structure of this formula, so none was compared.", "Nearly all the compounds of Fr from which the hull is built are copies of like elements' compounds, so a missing competing phase is likelier than usual.", "Francium has no stable isotope, so this crystal is radioactive.", "Without spin–orbit coupling, the gap in r²SCAN of a halide of Tl or Pb is typically about 10% too narrow.", "With spin–orbit coupling a gap in r²SCAN is usually too narrow, so it needn't be nearer the real one than the gap without."], "values": {"formation_energy_eV_per_atom": -2.81, "energy_above_hull_meV_per_atom": 0, "band_gap_eV": 5.46, "gap_is_direct": false, "least_direct_gap_eV": 5.83, "density_g_per_cm3": 7.02, "volume_Å3_per_atom": 19.74, "magnetic_order": "none", "formation_energy_with_spin_orbit_eV_per_atom": -2.791, "band_gap_with_spin_orbit_eV": 5.02, "least_direct_gap_with_spin_orbit_eV": 5.4, "dimensions_of_bonding": 3, "is_polar": false, "nearest_neighbours_Å": {"Ga–F": 1.91, "Tl–F": 2.71, "Fr–F": 3.29}, "neighbours": {"Fr": "12 F at 3.29 Å [distorted FrF₁₂ cuboctahedron]", "Tl": "6 F at 2.71 Å [TlF₆ octahedron]", "Ga": "6 F at 1.91 Å [GaF₆ octahedron]", "F": "1 Ga at 1.91 Å, 1 Tl at 2.71 Å (Ga–F–Tl 180°) and 4 Fr at 3.29 Å"}, "lowest_mixture_of_other_formulas": [{"formula": "Fr2GaF5", "space_group": "P4/mmm", "share_of_atoms": 0.8, "formation_energy_eV_per_atom": -3.003, "structure_is_by_analogy": true}, {"formula": "TlF", "space_group": "Pbcm", "share_of_atoms": 0.2, "formation_energy_eV_per_atom": -1.882, "structure_is_from": "the Materials Project"}], "energy_above_that_mixture_meV_per_atom": -32}, "structure": {"cell": {"a": 9.243}, "sites": [["Fr", "8c", 0.25, 0.25, 0.25], ["Tl", "4a", 0, 0, 0], ["Ga", "4b", 0.5, 0.5, 0.5], ["F", "24e", 0.2937, 0, 0]], "relaxed_in": "r²SCAN", "before_relaxation": {"source": "a guess, made by putting other elements into another crystal's structure, with its cell estimated from like compounds, by learned potentials and a fit to DFT's volumes", "space_group": "Fm-3m", "cell": {"a": 9.275}, "sites": [["Fr", "8c", 0.25, 0.25, 0.25], ["Tl", "4a", 0, 0, 0], ["Ga", "4b", 0.5, 0.5, 0.5], ["F", "24e", 0.2917, 0, 0]]}}, "notes_on_the_results": {"notes": ["Through its 6 F, Tl shares corners with 6 Ga. Through its 6 F, Ga shares corners with 6 Tl. That count leaves out Fr.", "The formation energy is relative to bcc Fr (a calculated form, as the solid has never been made), hcp Tl, α-Ga and F₂ molecules.", "The relaxed crystal is itself among the listed phases, one built by analogy with a form of Cs₂TlGaF₆.", "No moments survive from a start with parallel spins.", "The band gap is indirect, from X to a point near k = (0.36, 0.36, 0.36). The least direct gap lies at a point near k = (0.86, 0, 0). Here k is in the reciprocal axes of the conventional cell."]}, "run_times": {"relaxation_and_ground_state": ["The learned potential PET-MAD, first guess at the structure, which DFT may not use (10 atoms): 11 s on 4 vCPUs (AMD EPYC).", "Our DFT code, r²SCAN single point, 3 runs (10 atoms): from 5 s (3×3×3 k-mesh) to 18 s (4×4×4 k-mesh, spin-polarised) on 4 vCPUs (Intel Xeon), summing to 33 s.", "Our DFT code, r²SCAN relaxation (10 atoms, 4×4×4 k-mesh, 4 steps): 22 s on 4 vCPUs (Intel Xeon).", "Our DFT code, r²SCAN single point with band energies, 3 runs (10 atoms, 4×4×4 k-mesh): from 8 s (bands at 7 k-points) to 12 s (bands at 23 k-points) on 4 vCPUs (Intel Xeon), summing to 32 s.", "Our DFT code, r²SCAN+SOC single point with band energies (10 atoms, 3×3×3 k-mesh, bands at 11 k-points): 60 s on 4 vCPUs (Intel Xeon).", "Our DFT code, r²SCAN+SOC single point with band energies (10 atoms, 3×3×3 k-mesh, with a search for the band edges over many further k-points): 71 s on 16 vCPUs (Intel Xeon).", "Together these used 29 vCPU-minutes."]}}